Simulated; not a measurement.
{"formula": "Mg4AgAu2", "space_group": "R-3m", "property": "electric field gradients and quadrupole couplings", "method": {"name": "r²SCAN", "program": "dft", "known_error": "These runs use's own PAW data, which differ from the ground state's."}, "notes": ["The gradients are for atoms at rest. Vzz is the tensor's principal value of largest size. A coupling is the size of eQVzz/h, for the isotope's tabulated quadrupole moment Q (Stone, IAEA, INDC(NDS)-0833, 2021). A site's number counts its element's sites in the structure's order.", "Spin–orbit coupling is left out, which can move the gradients at and beside Au. In our tests it moved some heavy elements' by next to nothing, and Bi's in Bi₂Se₃ by over half."], "caution": "Some of these results are doubtful; see the notes after them.", "structure": {"cell": {"a": 4.605, "c": 21.975}, "sites": [["Mg", "6c", 0, 0, 0.1287], ["Mg", "6c", 0, 0, 0.3814], ["Ag", "3a", 0, 0, 0], ["Au", "6c", 0, 0, 0.2527]], "relaxed_in": "r²SCAN", "starting_structure": "a calculated one from the Alexandria database"}, "values": {"sites": {"Mg1": {"Vzz_1e21_V_per_m2": -1.31, "asymmetry": 0.0, "isotope": "25Mg", "quadrupole_coupling_size_MHz": 6.3, "highest_NQR_line_MHz": 1.89}, "Mg2": {"Vzz_1e21_V_per_m2": 1.39, "asymmetry": 0.0, "isotope": "25Mg", "quadrupole_coupling_size_MHz": 6.66, "highest_NQR_line_MHz": 2.0}, "Ag": {"Vzz_1e21_V_per_m2": null}, "Au": {"Vzz_1e21_V_per_m2": 1.77, "asymmetry": 0.0, "Vzz_axis": "along c (towards a neighbouring Mg)", "isotope": "197Au", "quadrupole_coupling_size_MHz": 23.4, "highest_NQR_line_MHz": 11.7}}}, "ground_state": {"method": "r²SCAN", "program": "dft", "energy_above_hull_meV_per_atom": 0, "magnetic_order": "none"}, "notes_on_the_results": {"notes": ["In 10²¹ V/m², Vzz comes out as +0.24 (asymmetry 0.00) at Ag. That isn't given as a value, since it changes much with the k-points.", "At Au, a coarser mesh of k-points changes the gradient by 5%.", "By Löwdin's projections in the DFT code, Au's d orbitals hold 9.83 electrons, and dxy + dx²−y² − (dxz + dyz)/2 − dz² is 0.00, with z along the axis of Vzz. These counts move charge from anions to cations, so they compare only between sites with like neighbours, and to about 0.03 electron. A positive imbalance makes Vzz more positive, but uneven p orbitals, which aren't counted, often outweigh it.", "The gradient at Au is less sure than the known error says. Those of linear gold(I) were 11 to 38% too small, and those of square-planar gold(III) up to 1.9 mm/s off, most of all where the measured one is near zero.", "At Mg1 and Mg2, a coarser mesh of k-points may change the gradient by up to a quarter, or by 0.04 × 10²¹ V/m² where it is small."]}, "run_times": {"this_property": ["r²SCAN single point with electric field gradients (7 atoms, 2,916 k-points): 54 s on 4 vCPUs (Intel Xeon).", "r²SCAN single point with electric field gradients on a coarser k-mesh as a check (7 atoms, 1,372 k-points): 22 s on 4 vCPUs (Intel Xeon).", "r²SCAN single point (7 atoms, 864 k-points): 23 s on 4 vCPUs (AMD EPYC).", "Together these used 6.6 vCPU-minutes."]}}